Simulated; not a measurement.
{"formula": "HfNi2Ir", "space_group": "P4/mmm", "property": "plasma frequency and Fermi velocity", "method": {"name": "r²SCAN", "program": "The DFT code and BoltzTraP2 26.3.1", "known_error": "In our tests on 28 metals, its plasma frequencies missed the measured ones by 13% in the median and were mostly too high, most of all in the magnets Fe and FeSn, at 1.7 and 2.6 times the measured."}, "notes": ["BoltzTraP2 interpolated the bands from 322 irreducible k-points. The sums over the Fermi surface are at 300 K, without spin–orbit coupling. The plasma frequency is Drude's, unscreened. All electrons are taken to have one mean free path λ, which isn't calculated. Correlations that make electrons heavier are left out.", "These are the figures of the magnetic order that is given, and can change much with that order."], "caution": "The crystal's structure or ground state is in some doubt; see the notes after the results.", "structure": {"cell": {"a": 3.786, "c": 3.805}, "sites": [["Hf", "1a", 0, 0, 0], ["Ni", "2e", 0, 0.5, 0.5], ["Ir", "1c", 0.5, 0.5, 0]], "relaxed_in": "r²SCAN", "starting_structure": "a calculated one from the Alexandria database"}, "values": {"plasma_frequency_eV": 3.99, "rms_fermi_velocity_1e5_m_per_s": 3.53, "resistivity_times_mean_free_path_1e-16_ohm_m2": 13.4, "lowest_plasma_frequency_eV": 3.78, "highest_plasma_frequency_eV": 4.38, "resistivity_times_mean_free_path_along_best_axis_1e-16_ohm_m2": 9.66, "resistivity_times_mean_free_path_along_worst_axis_1e-16_ohm_m2": 16.7, "spin_polarisation_of_current_percent": -6}, "ground_state": {"method": "r²SCAN", "program": "dft", "energy_above_hull_meV_per_atom": 0, "magnetic_order": "ferromagnetic"}, "notes_on_the_results": {"notes": ["The plasma frequency is 3.78 eV in the ab plane and 4.38 along c, with a root mean square of 3.99.", "The resistivity times λ is 16.7 × 10⁻¹⁶ Ω m² in the ab plane and 9.66 along c, with a harmonic mean of 13.4.", "The mean plasma frequency is 2.74 eV for the majority spin and 2.90 eV for the minority spin, which add in squares. In these sums the two spins have 0.13 and 0.53 states per eV and atom, with root-mean-square velocities of 5.40 and 2.87 × 10⁵ m/s. With one relaxation time, the current's spin polarisation is 6%, in favour of the minority spin.", "The remaining notes are on the crystal's structure and ground state.", "DFT often gives a metal weak moments that the real one lacks, so this one's may not be real."]}, "run_times": {"this_property": ["r²SCAN single point with band energies, 3 runs (4 atoms, 3,920 k-points, spin-polarised): from 13 s (bands at 135 k-points) to 15 s (bands at 320 k-points) on 16 vCPUs (AMD EPYC), summing to 42 s.", "BoltzTraP2, band interpolation and Boltzmann transport, 2 runs (4 atoms, 9 bands): 11 s (135 irreducible k-points) and 12 s (322 irreducible k-points) on 4 vCPUs (AMD EPYC).", "Together these used 13 vCPU-minutes."]}}